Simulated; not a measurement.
{"formula": "Y3Pd8Cu", "space_group": "R3m", "property": "optical response and colour of a metal", "method": {"name": "r²SCAN", "program": "dft", "known_error": "In our tests on 21 metals, its reflectance near 633 nm missed the measured one by 4 percentage points in the median, but by 19 to 28 in copper, TiN and AuAl₂, and in an earlier test by 38 in VN."}, "notes": ["The spectrum is that of independent particles, without local fields or spin–orbit coupling. The free electrons' damping isn't calculated, but taken as 0.1 eV. The transitions between bands are smeared by 0.1 eV, and their lifetimes, which would smooth peaks and dips, are left out.", "A reflectance is a flat surface's at normal incidence, and the colour is that of its mirror reflection in daylight. They and ε are means over polarisations. The film is free-standing and has that mean ε, and the sunlight is AM1.5G. The sphere is far smaller than the wavelength, and a value for a range is a mean over photon energy. The dip is the lowest clear local minimum from 390 to 750 nm, and its place is only rough.", "The lowest plasmon is taken as the first energy at which ε₁ rises through zero with an ε₂ under 2, or under 5 if that zero is sharp. The strongest peak of energy loss can lie far higher. Over 8 eV ε₁ often grazes zero, so the plasmon can be many eV wide, and another zero could have counted. Its energy hasn't been tested against measurement."], "values": {"unscreened_plasma_energy_of_free_electrons_eV": 3.27, "least_unscreened_plasma_energy_over_polarisations_eV": 3.05, "polarisation_of_plasmon_and_onset": "none, as they are those of the mean ε", "lowest_plasmon_eV": 9.36, "interband_onset_eV": null, "reflectance_percent": {"450 nm": 56, "550 nm": 57, "633 nm": 55, "650 nm": 54}, "permittivity_at_633_nm": {"ε1": 1.1, "ε2": 22}, "dip_in_reflectance": {"wavelength_nm": 700, "reflectance_percent": 51}, "interband_ε2": {"0.5 eV": 80, "0.75 eV": 63, "1 eV": 37, "1.25 eV": 29, "1.5 eV": 21, "2 eV": 22, "3 eV": 12, "5 eV": 7.1}, "colour_CIELAB": {"L*": 80, "a*": -2, "b*": 1, "C*": 3}, "sunlight_absorbed_by_an_opaque_piece_percent": 40, "daylight_through_a_10_nm_film_percent": 21, "width_of_hyperbolic_range_eV": 0.0, "absorption_of_a_small_sphere_in_water_um2_per_um3": {"400 to 700 nm": 16, "700 to 1350 nm": 5.8}, "mean_interband_ε2_from_800_to_2500_nm": 45}, "structure": {"cell": {"a": 5.338, "c": 26.244}, "sites": [["Y", "3a", 0, 0, 0], ["Y", "3a", 0, 0, 0.1318], ["Y", "3a", 0, 0, 0.5253], ["Pd", "3a", 0, 0, 0.321], ["Pd", "3a", 0, 0, 0.8212], ["Pd", "9b", 0.1669, 0.8331, 0.4045], ["Pd", "9b", 0.1681, 0.8319, 0.9045], ["Cu", "3a", 0, 0, 0.6482]], "relaxed_in": "r²SCAN", "starting_structure": "a guess, made by putting other elements into a known structure and scaling its cell"}, "ground_state": {"method": "r²SCAN", "program": "dft", "energy_above_hull_meV_per_atom": 162, "magnetic_order": "none"}, "notes_on_the_results": {"notes": ["The free electrons' plasma energy is 3.27 eV (3.4 across c and 3.1 along c). The mean ε₁ first rises through zero at 1.70 eV, but with an ε₂ of 18 that is too damped to count as a plasmon. The lowest zero that is sharp, or has little loss, is the plasmon at 9.36 eV.", "The mean ε₂ of the transitions between bands is already over 1 at 0.3 eV, the lowest energy that is looked at, so no onset is given. A clear window, in which it stays under 1 just above the plasmon, is looked for only where the plasmon lies under 5 eV.", "At 633 nm, by axis, ε is 2.1 + 22i across c and −0.90 + 23i along c. Depending on the polarisation, it reflects 54% across c and 56% along c, a contrast of 3 points by the unrounded values.", "The absorption of a small sphere of it in water has no strong, clear peak between 0.5 and 5 eV, but rises to 69 μm² per μm³ by 5 eV. The sphere's plasmon needs ε₁ near −3.5 and a small ε₂.", "From 0.3 eV, the lowest energy that is looked at, to 0.58 eV, ε₁ is negative for one polarisation and positive for another, and that is the widest of several such stretches. But to count as hyperbolic it has to be larger in size than ε₂ in both, and no such range is 0.05 eV wide. Within that stretch it comes nearest at 0.49 eV, where ε is −9.6 + 77i across c and 12 + 111i along c."]}, "run_times": {"this_property": ["r²SCAN single point with independent-particle optics (12 atoms, 256 k-points, 218 bands, k·p interpolation between the k-points): 2.1 min on 4 vCPUs (AMD EPYC)."]}}